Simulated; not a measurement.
{"formula": "Rb3(B12H12)Br", "space_group": "R-3m", "property": "electric field gradients and quadrupole couplings", "method": {"name": "r²SCAN", "program": "dft", "known_error": "In our tests on 74 crystals, 83 quadrupole couplings of various elements lay typically 10% from the measured ones, and within 25% four times in five, though small ones can be far off."}, "notes": ["The gradients are for atoms at rest. Vzz is the tensor's principal value of largest size. A coupling is the size of eQVzz/h, for the isotope's tabulated quadrupole moment Q (Stone, IAEA, INDC(NDS)-0833, 2021). A site's number counts its element's sites in the structure's order.", "Our tests had no ²H.", "The remaining notes are on the crystal's structure and ground state.", "The gap in r²SCAN is typically 20 to 30% too narrow, by our tests."], "values": {"sites": {"Rb": {"Vzz_1e21_V_per_m2": -3.04, "asymmetry": 0.21, "isotope": "87Rb", "quadrupole_coupling_size_MHz": 9.81, "highest_NQR_line_MHz": 4.94}, "B1": {"Vzz_1e21_V_per_m2": -0.78, "asymmetry": 0.01, "isotope": "11B", "quadrupole_coupling_size_MHz": 0.762, "highest_NQR_line_MHz": 0.381}, "B2": {"Vzz_1e21_V_per_m2": -0.67, "asymmetry": 0.04, "isotope": "11B", "quadrupole_coupling_size_MHz": 0.661, "highest_NQR_line_MHz": 0.331}, "H1": {"Vzz_1e21_V_per_m2": 1.99, "asymmetry": 0.05, "isotope": "2H", "quadrupole_coupling_size_MHz": 0.137, "highest_NQR_line_MHz": 0.105}, "H2": {"Vzz_1e21_V_per_m2": 1.95, "asymmetry": 0.02, "isotope": "2H", "quadrupole_coupling_size_MHz": 0.135, "highest_NQR_line_MHz": 0.102}, "Br": {"Vzz_1e21_V_per_m2": -1.32, "asymmetry": 0.0, "Vzz_axis": "along c", "isotope": "79Br", "quadrupole_coupling_size_MHz": 9.82, "highest_NQR_line_MHz": 4.91}}}, "structure": {"cell": {"a": 10.175, "c": 11.386}, "sites": [["Rb", "9d", 0.5, 0, 0.5], ["B", "18h", 0.058, 0.942, 0.3822], ["B", "18h", 0.0941, 0.9059, 0.528], ["H", "18h", 0.0991, 0.9009, 0.2988], ["H", "18h", 0.1608, 0.8392, 0.5493], ["Br", "3a", 0, 0, 0]], "relaxed_in": "r²SCAN", "starting_structure": "a calculated one from the Materials Project"}, "ground_state": {"method": "r²SCAN", "program": "dft", "energy_above_hull_meV_per_atom": 0, "magnetic_order": "none"}, "notes_on_the_results": {"notes": ["By Löwdin's projections, Br's p orbital along the axis of Vzz holds 1.93 electrons, and the two across it 1.93 each on average. These counts move charge from anions to cations, so they compare only between sites with like neighbours, and to about 0.03 electron. In our tests an imbalance of under 0.2 electron followed the gradient poorly."]}, "run_times": {"this_property": ["r²SCAN single point with electric field gradients (28 atoms, 128 k-points): 11 s on 4 vCPUs (AMD EPYC).", "r²SCAN single point (28 atoms, 128 k-points): 17 s on 4 vCPUs (AMD EPYC).", "Together these used 1.9 vCPU-minutes."]}}